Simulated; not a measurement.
{"formula": "PtS", "space_group": "P4_2/m", "property": "surface energy and band edges", "of": {"face": "(0 0 1)", "termination": "half a plane of Pt, with 2 S at 0.15 Å beneath it as cut"}, "method": {"name": "r²SCAN on a slab, with HSE06 for the band edges that are marked so", "program": "dft", "known_error": "In our tests on ten faces, ionisation energies were on average 0.4 eV off in HSE06 and 0.8 in r²SCAN, and up to 1.1 and 1.7 too low (MgO), and seven faces' affinities 0.3 and 0.4 eV off on average, and up to 0.9 and 1.2; the surface energy is untested."}, "notes": ["The band edges are the crystal's own, and leave out the face's states in the gap.", "The cut leaves half of one plane on each side, and a face that ends in a whole plane can have very different values.", "The cut breaks 14.4 Pt–S (2.34 to 2.35 Å) bonds per nm², for the two new faces together.", "The slab is bare and stoichiometric. A learned potential (PET-OMat) chose its cut and starting positions, from which r²SCAN relaxed it, with its middle held. A reconstruction may have been missed.", "The values leave out spin–orbit coupling.", "The remaining notes are on the crystal's structure and ground state.", "A real form can lie above another if it is made at high pressure or temperature. DFT can also misrank two forms, as r²SCAN puts rutile above anatase, and hcp Co above bcc."], "caution": "Some of these results are doubtful; see the notes after them.", "values": {"surface_energy_J_per_m2": 1.38, "ionisation_energy_eV": 5.81, "electron_affinity_eV": 5.35, "ionisation_energy_hse06_eV": 6.32, "electron_affinity_hse06_eV": 5.07, "gap_at_face_eV": 0.15, "filled_surface_states_above_valence_top_eV": 0.21, "empty_surface_states_below_conduction_bottom_eV": 0.11, "tensile_surface_stress_averaged_over_directions_N_per_m": 0.3, "outer_atoms_move_out_from_slab_middle_A": {"Pt": -0.67}}, "structure": {"cell": {"a": 6.449, "c": 6.618}, "sites": [["Pt", "2c", 0, 0.5, 0], ["Pt", "2e", 0, 0, 0.25], ["Pt", "4j", 0.4709, 0.2557, 0], ["S", "8k", 0.1936, 0.3073, 0.227]], "relaxed_in": "r²SCAN", "starting_structure": "a calculated one from the Materials Project", "slab": {"atoms": 96, "thickness_A": 19.9, "surface_cell": {"a": 9.12, "b": 9.12, "gamma": 90.0}}}, "ground_state": {"method": "r²SCAN", "program": "dft", "energy_above_hull_meV_per_atom": 36, "magnetic_order": "none"}, "notes_on_the_results": {"notes": ["Relaxing forms new Pt–S bonds of 2.45 Å in place of severed ones.", "It moves S atoms by up to 1.4 Å, so the values are of a face that has rearranged, and may no longer end as it was cut.", "Another cut of this face gives 1.48 J/m², as the mean of its two sides.", "Another cut of this face gives 1.4 J/m², as the mean of its two sides.", "The remaining notes are on the crystal's structure and ground state.", "The crystal lies 36 meV per atom above another structure of this formula, a measured one (COD 1011334) in space group P4_2/mmc.", "In r²SCAN, a gap as narrow as this crystal's is often half the real one, or less."]}, "run_times": {"this_property": ["The learned potential PET-OMat, first guess at the structure, which DFT may not use (16 atoms): 12 s on 4 vCPUs (Intel Xeon).", "The learned potential PET-OMat, screening and relaxations of candidate slabs, 5 runs: from 87 s (at most 128 atoms, 1 face) to 12 min (at most 128 atoms, 13 faces) on 16 vCPUs, summing to 21 min.", "r²SCAN relaxation in a fixed cell, 13 runs (cell with vacuum): from 2.9 min (32 atoms, 16 k-points, 5 steps) to 68 min (96 atoms, 18 k-points, 5 steps) on 16 vCPUs (AMD EPYC), summing to 4.1 h.", "r²SCAN single point, 27 runs: from 16 s (16 atoms, 810 k-points) to 17 min (96 atoms, 45 k-points, cell with vacuum) on 16 vCPUs, summing to 2.0 h.", "r²SCAN single point, 3 runs (16 atoms): from 15 s (150 k-points) to 26 s (160 k-points) on 4 vCPUs (AMD EPYC), summing to 62 s.", "r²SCAN single point, 3 runs (96 atoms, 45 k-points, cell with vacuum): 15 to 16 min each on 32 vCPUs (AMD EPYC), summing to 46 min.", "r²SCAN single point with band energies, 2 runs (cell with vacuum): 7.7 min (80 atoms, 20 k-points, bands at 17 k-points) and 24 min (96 atoms, 16 k-points, bands at 14 k-points) on 16 vCPUs (AMD EPYC).", "r²SCAN single point with band energies, 2 runs (16 atoms, bands at 1 k-point): 9 s (54 k-points) and 14 s (5×5×5 k-mesh) on 4 vCPUs (AMD EPYC).", "HSE06 single point with band energies (16 atoms, 54 k-points, bands at 5 k-points): 78 s on 16 vCPUs (AMD EPYC).", "HSE06 single point, 2 runs (cell with vacuum): 31 min (32 atoms, 16 k-points) and 99 min (48 atoms, 6 k-points) on 16 vCPUs (AMD EPYC).", "HSE06 single point, 3 runs (64 atoms, cell with vacuum): from 39 min (4 k-points) to 68 min (8 k-points) on 32 vCPUs (AMD EPYC), summing to 2.8 h.", "Together these used 262 vCPU-hours.", "These runs were for 6 cuts of its faces together."]}}